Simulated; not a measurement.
{"formula": "Ag5SbS4", "space_group": "Cmc2_1", "property": "surface energy and band edges", "of": {"face": "(1 1 0)", "termination": "half a plane of Ag, with half a plane of S at 0.71 Å, half a plane of S at 1.10 Å, half a plane of Ag at 1.82 Å and Ag at 2.15 Å beneath it as cut"}, "method": {"name": "r²SCAN on a slab, with HSE06 for the band edges that are marked so", "program": "dft", "known_error": "In our tests on ten faces, ionisation energies were on average 0.4 eV off in HSE06 and 0.8 in r²SCAN, and up to 1.1 and 1.7 too low (MgO), and seven faces' affinities 0.3 and 0.4 eV off on average, and up to 0.9 and 1.2; the surface energy is untested."}, "notes": ["The cut isn't flat, but goes round some atoms.", "The cut breaks 12.4 Ag–S (2.54 to 3.00 Å) bonds per nm², besides 12.4 Ag–Ag (2.95 to 3.21 Å) and 9.3 Ag–S (3.10 to 3.39 Å) contacts, for the two new faces together.", "The slab is bare and stoichiometric. A learned potential (PET-OMat) chose its cut and starting positions, from which r²SCAN relaxed it, with its middle held. A reconstruction may have been missed.", "The values leave out spin–orbit coupling.", "The remaining notes are on the crystal's structure and ground state.", "r²SCAN puts Cu's and Ag's filled d levels too high, so such a compound's gap is typically 0.6 to 1.1 eV too narrow, and can close."], "caution": "Some of these results are doubtful; see the notes after them.", "values": {"surface_energy_J_per_m2": 0.34, "ionisation_energy_eV": 5.74, "electron_affinity_eV": 4.73, "ionisation_energy_hse06_eV": 6.15, "electron_affinity_hse06_eV": 4.59, "gap_at_face_eV": 1.01, "tensile_surface_stress_averaged_over_directions_N_per_m": -0.3, "outer_atoms_move_out_from_slab_middle_A": {"Ag": -0.73}}, "structure": {"cell": {"a": 7.79, "b": 12.387, "c": 8.811}, "sites": [["Ag", "4a", 0, 0.1426, 0], ["Ag", "8b", 0.1927, 0.0592, 0.3485], ["Ag", "8b", 0.1845, 0.3776, 0.161], ["Sb", "4a", 0, 0.3267, 0.5645], ["S", "4a", 0, 0.0254, 0.6522], ["S", "4a", 0, 0.4843, 0.9713], ["S", "8b", 0.2318, 0.2659, 0.3974]], "relaxed_in": "r²SCAN", "starting_structure": "a measured one from the Crystallography Open Database", "slab": {"atoms": 60, "thickness_A": 19.8, "surface_cell": {"a": 7.32, "b": 8.81, "gamma": 90.0}}}, "ground_state": {"method": "r²SCAN", "program": "dft", "energy_above_hull_meV_per_atom": 8, "magnetic_order": "none"}, "notes_on_the_results": {"notes": ["Relaxing moves Ag atoms by up to 1.2 Å, so the values are of a face that has rearranged, and may no longer end as it was cut."]}, "run_times": {"this_property": ["The learned potential PET-OMat, first guess at the structure, which DFT may not use (20 atoms): 7 s on 4 vCPUs (Intel Xeon).", "The learned potential PET-OMat, screening and relaxations of candidate slabs, 4 runs (at most 128 atoms): from 2.4 min (1 face) to 12 min (15 faces) on 16 vCPUs (AMD EPYC), summing to 21 min.", "r²SCAN relaxation in a fixed cell, 6 runs (cell with vacuum): from 38 s (40 atoms, 6 k-points, 6 steps) to 1.7 min (60 atoms, 6 k-points, 8 steps) on 16 vCPUs (AMD EPYC), summing to 6.1 min.", "r²SCAN single point, 13 runs: from 18 s (40 atoms, 9 k-points, cell with vacuum) to 6.8 min (120 atoms, 20 k-points, cell with vacuum) on 16 vCPUs (AMD EPYC), summing to 20 min.", "r²SCAN single point, 7 runs: from 18 s (20 atoms, 3×3×3 k-mesh) to 47 s (40 atoms, 4 k-points, cell with vacuum) on 4 vCPUs (AMD EPYC), summing to 4.1 min.", "r²SCAN single point with band energies, 3 runs (cell with vacuum): from 94 s (60 atoms, 6 k-points, bands at 17 k-points) to 3.6 min (100 atoms, 6 k-points, bands at 14 k-points) on 16 vCPUs (AMD EPYC), summing to 6.9 min.", "r²SCAN single point with band energies, 2 runs (20 atoms, bands at 1 k-point): 19 s (3×3×3 k-mesh) and 24 s (45 k-points) on 4 vCPUs (AMD EPYC).", "HSE06 single point with band energies (20 atoms, 45 k-points, bands at 1 k-point): 64 s on 16 vCPUs (AMD EPYC).", "HSE06 single point, 2 runs (cell with vacuum): 86 s (40 atoms, 4 k-points) and 1.8 min (60 atoms, 2 k-points) on 16 vCPUs (AMD EPYC).", "Together these used 16 vCPU-hours.", "These runs were for 6 cuts of its faces together."]}}